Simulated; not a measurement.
{"formula": "Na2HgGeBr6", "space_group": "R3", "property": "effective masses", "method": {"name": "r²SCAN+rVV10 without spin–orbit coupling or phonons, as the bare bands' conductivity masses, averaged over each edge's carriers at 300 K", "program": "The DFT code and BoltzTraP2 26.3.1", "known_error": "We have no test on bands as narrow as its holes', whose masses depend strongly on the functional, and whose real carriers often hop as small polarons, while in our tests the electrons' masses of 12 semiconductors were 8% off HSE06's."}, "notes": ["A carrier's mass is the harmonic mean over directions.", "The distance to the next band is the least at one k-point, among the states within 0.1 eV of the edge.", "Spin–orbit coupling on its heavy atoms can change the masses markedly.", "Values are capped at 50 mₑ. A heavier mass is only rough, and the interpolation's noise can make it far too light.", "Coordinates of k are in the reciprocal axes of the conventional cell.", "The remaining notes are on the crystal's structure and ground state.", "The gap of a halide in r²SCAN+rVV10 is typically 25 to 35% too narrow, by our tests."], "structure": {"cell": {"a": 7.174, "c": 20.203}, "sites": [["Na", "3a", 0, 0, 0], ["Na", "3a", 0, 0, 0.483], ["Hg", "3a", 0, 0, 0.2443], ["Ge", "3a", 0, 0, 0.7952], ["Br", "9b", 0.0215, 0.3303, 0.5742], ["Br", "9b", 0.0281, 0.6846, 0.4008]], "relaxed_in": "r²SCAN+rVV10", "starting_structure": "a calculated one from the Alexandria database"}, "values": {"electron_mass_mₑ": 1.4, "electron_masses_by_direction_mₑ": {"in the ab plane": 0.94, "along c": "over 50"}, "electron_density_of_states_mass_mₑ": 2.9, "effective_density_of_conduction_states_at_300_K_per_cm3": 1.3e+20, "conduction_bottom_at": "near k = (0, 0, 0.68)", "distance_to_the_next_conduction_band_eV": 1.65, "hole_mass_mₑ": 8.3, "hole_masses_by_direction_mₑ": {"in the ab plane": 9.4, "along c": 6.8}, "hole_density_of_states_mass_mₑ": 13, "effective_density_of_valence_states_at_300_K_per_cm3": 1.1e+21, "valence_top_at": "zone-boundary point k = (0, 0.5, 1)", "distance_to_the_next_valence_band_eV": 0.81}, "ground_state": {"method": "r²SCAN+rVV10", "program": "dft", "energy_above_hull_meV_per_atom": 54, "magnetic_order": "none"}, "notes_on_the_results": {"notes": ["Electrons, whose edge lies at a point near k = (0, 0, 0.68): 0.94 mₑ in the ab plane and 160 along c, with a harmonic mean of 1.41. Their density-of-states mass, with all bands and valleys, is 2.92 mₑ. At the edge's own wavevector, the next band lies 1.75 eV higher. Among the states within 0.1 eV of the edge, that vertical distance falls to about 1.65 eV."]}, "run_times": {"this_property": ["r²SCAN+rVV10 single point with band energies (10 atoms, 50 k-points, bands at 36 k-points): 18 s on 4 vCPUs (Intel Xeon).", "r²SCAN+rVV10 single point with band energies, 4 runs (10 atoms, 50 k-points): from 12 s (bands at 192 k-points) to 23 s (bands at 320 k-points) on 16 vCPUs (Intel Xeon), summing to 72 s.", "BoltzTraP2, band interpolation and Boltzmann transport (10 atoms, 2 bands, 450 irreducible k-points): 3 s on 4 vCPUs (Intel Xeon).", "Together these used 21 vCPU-minutes."]}}